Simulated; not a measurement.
{"formula": "Co2CuGe2", "space_group": "Pmma", "property": "magnetic ground state among collinear orders", "method": {"name": "r²SCAN", "program": "dft", "known_error": "On metals of V to Ni other than oxides and halides in our tests, it told rightly whether a magnet has a net moment or is an antiferromagnet in 82 of 96, made strong magnets' net moments 14% too large on average, and gave moments to 13 of 22 that have no magnetic order."}, "notes": ["The moments are spins alone, and a site's is that within a sphere whose radius is about 0.4 of its atom's shortest bond.", "A label such as Co1 counts that element's sites, in the structure's order.", "The polarisation is averaged over about 0.1 eV.", "Moments that are too large can reverse the polarisation's sign, as they do in iron.", "r²SCAN puts the magnetic metals Cr, Fe and Co too low in energy beside many of their compounds, so one that has been made can seem unstable, most of all where that element is among its competing phases.", "In our tests r²SCAN made most magnetic metals' net moments too large, a few by over half. A weak moment can be several times too large, and even a large one may not be real."], "caution": "Some of these results are doubtful; see the notes after them.", "structure": {"cell": {"a": 4.96, "b": 3.831, "c": 6.626}, "sites": [["Co", "2a", 0, 0, 0], ["Co", "2e", 0.25, 0, 0.3413], ["Cu", "2d", 0, 0.5, 0.5], ["Ge", "2e", 0.25, 0, 0.6968], ["Ge", "2f", 0.25, 0.5, 0.1217]], "relaxed_in": "r²SCAN", "starting_structure": "a calculated one from the Materials Project"}, "values": {"magnetic_order": "ferromagnetic", "kind_of_order_is_decided_in_this_method": true, "net_moment_μB_per_formula_unit": 0.89, "magnetisation_T": 0.16, "site_moments_μB": {"Co1": 0.23, "Co2": 0.76}, "spin_polarisation_at_fermi_level_percent": 0, "list_of_orders": [{"order": "parallel spins", "energy_meV_per_magnetic_atom": 0}, {"order": "spins opposed in none of the Co2–Co2 pairs at 3.25 Å, all of the Co1–Co1 pairs at 3.83 Å and none of the Co1–Co2 pairs at 4.54 Å", "energy_meV_per_magnetic_atom": 5.7}, {"order": "spins opposed in all of the Co2–Co2 pairs at 3.25 Å, all of the Co1–Co1 pairs at 3.83 Å and all of the Co1–Co2 pairs at 4.54 Å", "energy_meV_per_magnetic_atom": 30}]}, "ground_state": {"method": "r²SCAN", "program": "dft", "energy_above_hull_meV_per_atom": 25}, "notes_on_the_results": {"notes": ["By their coarse meshes of k-points, the list's energies can be several meV off.", "This is the lowest state found from 14 collinear starts. The list's distances and energies, per magnetic atom, are from rougher runs with fewer k-points, on the structure relaxed from parallel spins. With the full k-points, and relaxed only where that promised a gain, the best other state lies 8.3 meV per magnetic atom higher. The list leaves out further states, from +40 up. The atoms that count as magnetic here are half of the Co."]}}